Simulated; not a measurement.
{"formula": "Pd7InP2Te2", "space_group": "I4/mmm", "property": "orbital make-up of the electronic states", "method": {"name": "r²SCAN, with Löwdin's projections of the states", "program": "our DFT code", "known_error": "In our tests on 61 crystals, our DFT code and VASP agreed within 0.05 eV on a centre and 1 point on a share nine times in ten, but another choice of orbitals often changes a share by 10 to 60% of itself, and typically moves a centre by 0.1 eV, or by 0.3 for an early metal's d and 0.7 for a metal's p."}, "notes": ["Our DFT code projects the states on free atoms' orbitals, made orthogonal by Löwdin's method, and our own script averages over energy, so counts and shares are approximate.", "A shell's centre is the mean energy of the middle 80% of its filled states, over all its element's atoms, and its marks are the means around their 10% and 90% points. Its count includes its share of the bonds, so a formally empty shell has one too.", "Densities of states are of both spins, and are converged to about 5%, except beside narrow peaks and in dips. Those at the Fermi level are averaged over about 0.1 eV, so beside a steep edge they take in its tail.", "The rest of the states lies in shells that aren't named, such as most elements' outer s, or in no orbital, as between the atoms. Most metals' empty p shells aren't projected on, so their neighbours' counts and shares take in part of that weight.", "These states are calculated without spin–orbit coupling, which would split In 5p and Te 5p."], "values": {"filled_shells": {"Pd 4d": {"electrons_per_atom": 9.2, "centre_eV": -3.38, "lower_mark_eV": -5.5, "upper_mark_eV": -1.7}, "In 5s": {"electrons_per_atom": 1.2, "centre_eV": -5.87, "lower_mark_eV": -8.0, "upper_mark_eV": -0.7}, "In 5p": {"electrons_per_atom": 2.0, "centre_eV": -3.72, "lower_mark_eV": -6.1, "upper_mark_eV": -0.8}, "P 3p": {"electrons_per_atom": 3.4, "centre_eV": -4.15, "lower_mark_eV": -6.2, "upper_mark_eV": -0.7}, "Te 5s": {"electrons_per_atom": 1.8, "centre_eV": -11.52, "lower_mark_eV": -12.6, "upper_mark_eV": -6.1}, "Te 5p": {"electrons_per_atom": 4.1, "centre_eV": -3.33, "lower_mark_eV": -5.7, "upper_mark_eV": -0.6}}, "states_at_the_fermi_level_per_eV_per_atom": 0.26, "mean_states_per_eV_per_atom_in_ranges_from_the_fermi_level": {"−1.5 to 0 eV": 0.54, "−0.3 to 0 eV": 0.31, "0 to 0.3 eV": 0.26, "0 to 1.5 eV": 0.42}, "shares_at_the_fermi_level_percent": {"Te 5p": 34, "Pd 4d": 30, "P 3p": 17, "In 5p": 6, "In 5s": 2, "Te 5s": 1, "the rest": 9}, "states_at_the_fermi_level_per_eV_per_atom_of_its_element": {"Pd 4d": 0.13, "In 5s": 0.075, "In 5p": 0.19, "P 3p": 0.27, "Te 5s": 0.02, "Te 5p": 0.52}}, "structure": {"cell": {"a": 3.937, "c": 28.7}, "sites": [["Pd", "2a", 0, 0, 0], ["Pd", "4e", 0, 0, 0.198], ["Pd", "8g", 0, 0.5, 0.0738], ["In", "2b", 0, 0, 0.5], ["P", "4e", 0, 0, 0.1176], ["Te", "4e", 0, 0, 0.2929]], "relaxed_in": "r²SCAN", "starting_structure": "a calculated one from the Alexandria database"}, "ground_state": {"method": "r²SCAN", "program": "our DFT code", "energy_above_hull_meV_per_atom": 49, "magnetic_order": "none"}, "notes_on_the_results": {"notes": ["Energies are from the Fermi level, and states are counted down to −12 eV, or −17 for In 5s, In 5p, P 3p, Te 5s and Te 5p. A shell may have gaps between its marks, so its centre is a mean and needn't be a level. Weight in a distant band can pull a mark far out, and the centre too.", "Within 1.5 eV of the Fermi level the density of states, per eV and atom and averaged over about 0.1 eV, is highest (1.00) at −1.45 eV. Within 1.5 eV of the Fermi level it is lowest (0.26) at +0.20 eV."]}, "run_times": {"this_property": ["Our DFT code, r²SCAN single point with density of states (12 atoms, 9×9×9 k-mesh, 17×17×17 k-mesh for the density of states): 75 s on 16 vCPUs (Intel Xeon)."]}}